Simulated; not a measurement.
{"formula": "MoS2", "space_group": "P6_3/mmc", "property": "a dopant's or impurity's charge states, levels and formation energy", "of": {"defect": "Sn on S's site"}, "series": ["Guests on S's site in MoS2 (P6_3/mmc)", "Sn on S's site in different crystals"], "results": {"r²SCAN+rVV10": {"method": {"name": "r²SCAN+rVV10 supercell at one k-point, searched from several starting structures in PBEsol, corrected for its size, and set against HSE06's band edges, with the energies of the states that are stable or nearly so from a larger supercell of 114 atoms at four k-points", "program": "VASP 6.6.1 for the supercells and the alignment of the band edges, and our DFT code for the host's permittivities, gap in HSE06 and competing phases, with our own scripts for the search, the relaxations and the size correction", "known_error": "As it's run here, against 16 measured levels of s and p elements on a site (12 in Si or Ge), this method was 0.09 eV off on average, or 7% of the gap (34% at worst), where guessing mid-gap is 31% off. That passed our mark. It gave no value for 2 more. The tests of the method as it's run here weren't blind: the calculation, and our rules for which values count, were refined after results on those cases had been seen, though nothing was fitted to them. Formation energies were checked only for 8 interstitial 3d metals in Si, and were 0.43 eV (16%) from measured ones on average, and mostly too low.", "formation_energies": "They are VASP's, all lowered by 0.01 eV, which is our DFT code's difference from it on single points at a charge of −1, each with its own elements. That is because VASP's PAW files here are lighter."}, "values": {"host_band_gap_in_HSE06_eV": 1.48, "stable_charges": [1, 0, -1, -2], "transition_levels": [{"charges": "+1/0", "above_valence_band_eV": 0.12, "below_conduction_band_eV": 1.36}, {"charges": "0/-1", "above_valence_band_eV": 0.65, "below_conduction_band_eV": 0.83}, {"charges": "-1/-2", "above_valence_band_eV": 0.99, "below_conduction_band_eV": 0.49}], "formation_energy_with_fermi_level_at_valence_band_top_eV": {"+2": 1.78, "+1": 1.56, "0": 1.69, "-1": 2.34, "-2": 3.33}, "formation_energy_with_fermi_level_in_mid_gap_eV": 1.6, "growth_for_these_energies": {"favours_the_defect": "most", "chemical_potentials_from_elements_at_0_K_eV": {"Sn": 0.0, "S": -1.49}, "in_equilibrium_with": ["elemental Mo", "elemental Sn"]}, "unpaired_electrons": {"+1": 1, "0": 2, "-1": 1, "-2": 0}, "capture_of_a_carrier": {"check_of_the_relaxation_energy": {"method": "r²SCAN+rVV10 in VASP, on its own structures, corrected for each cell's size", "in_the_first_supercell_at_one_k_point_eV": 0.13, "in_114_atoms_with_four_k_points_eV": 0.12}, "charge_before": 0, "captures": "electron", "zero_phonon_line_eV": 0.83, "relaxation_energy_eV": 0.13, "mean_phonon_energy_meV": 24, "huang_rhys_factor": 5.5, "classical_barrier_to_nonradiative_capture_eV": 0.9, "emission_peak_if_radiative_eV": 0.69, "emission_width_at_300_K_eV": 0.2}}, "bader_charges": {"method": "Bader's partition of r²SCAN+rVV10's density in our DFT code, on VASP's structures and spins, in units of e. They are usually much smaller than formal charges.", "by_the_cell's_charge": {"+1": {"guest": 0.77, "atom_that_it_replaces": -0.66, "nearest_neighbours": [{"element": "Mo", "count": 3, "mean_charge": 1.13, "in_the_perfect_crystal": 1.32}, {"element": "S", "count": 9, "mean_charge": -0.71, "in_the_perfect_crystal": -0.66}]}, "0": {"guest": 0.62, "atom_that_it_replaces": -0.66, "nearest_neighbours": [{"element": "Mo", "count": 3, "mean_charge": 1.1, "in_the_perfect_crystal": 1.32}, {"element": "S", "count": 9, "mean_charge": -0.72, "in_the_perfect_crystal": -0.66}]}, "−1": {"guest": 0.47, "atom_that_it_replaces": -0.66, "nearest_neighbours": [{"element": "Mo", "count": 3, "mean_charge": 1.07, "in_the_perfect_crystal": 1.32}, {"element": "S", "count": 9, "mean_charge": -0.73, "in_the_perfect_crystal": -0.66}]}, "−2": {"guest": 0.35, "atom_that_it_replaces": -0.66, "nearest_neighbours": [{"element": "Mo", "count": 3, "mean_charge": 1.04, "in_the_perfect_crystal": 1.32}, {"element": "S", "count": 9, "mean_charge": -0.74, "in_the_perfect_crystal": -0.66}]}}}, "second_code": {"method": "Our DFT code repeated the stable states in r²SCAN+rVV10 as single points on VASP's structures and spins, with its own PAW files and its own energies of the elements. It then searched each for a lower electronic state, with the spin free and the atoms held. The structures, the band edges, any change in a larger supercell and any hydrogen-like estimate are taken from the first calculation, so those aren't checked.", "levels_above_valence_band": {"(+1/0)": {"VASP_eV": 0.12, "dft_eV": 0.12, "difference_as_percent_of_the_gap": 0.3}, "(0/−1)": {"VASP_eV": 0.65, "dft_eV": 0.65, "difference_as_percent_of_the_gap": -0.3}, "(−1/−2)": {"VASP_eV": 0.99, "dft_eV": 0.97, "difference_as_percent_of_the_gap": -1.1}}, "formation_energy_from_the_elements_in_mid_gap": {"VASP_eV": 3.09, "dft_eV": 3.08, "difference_as_percent": -0.3}, "search_by_charge": {"+1": "It found no state more than 0.05 eV lower.", "0": "It found no state more than 0.05 eV lower.", "−1": "It found no state more than 0.05 eV lower.", "−2": "It found no state more than 0.05 eV lower."}}, "g0w0": {"method": "Our DFT code ran G₀W₀ from r²SCAN, without spin–orbit coupling, on the host's own cell, with a k-mesh of 5×5×2, and on the defect's closed shells, with the supercell's 54 sites and one k-point. A closed shell's quasiparticle gives the level with the atoms held, and our own code corrects that for the cell's size, taking its charge as a point. It also adds the change that treating the layers as dielectric slabs makes to r²SCAN+rVV10's level in that cell. VASP's energy of the relaxation that follows is added where an electron leaves, and subtracted where one arrives. A level that takes several electrons at once is the mean of its steps. These levels weren't converged in the cell's size or checked against measurements, and a d or f level can depend strongly on the functional from which G₀W₀ starts.", "host's_gap_eV": 1.41, "levels": {"(−1/−2)": {"r²SCAN+rVV10's_level_as_percent_of_HSE06's_gap": 67, "G₀W₀'s_level_above_its_valence_band_eV": 1.01, "as_percent_of_its_gap": 71, "steps": [{"from_charge": -2, "to_charge": -1, "G₀W₀'s_level_with_the_atoms_held_eV": 0.94, "r²SCAN+rVV10's_relaxation_energy_eV": 0.09, "change_in_a_larger_supercell_eV": -0.02}]}}}}, "HSE06": {"method": {"name": "HSE06 supercell at one k-point, with the atoms relaxed from where r²SCAN+rVV10 left them after a search in PBEsol, and corrected for its size, with r²SCAN+rVV10's changes of energy in a larger supercell of 114 atoms at four k-points", "program": "Our DFT code, after the semilocal runs in VASP 6.6.1, with our own scripts for the search, the relaxations and the size correction", "known_error": "As it's run here, against 18 measured levels of s and p elements on a site (13 in Si or Ge), this method was 0.08 eV off on average, or 9% of the gap (36% at worst), and mostly too high, where guessing mid-gap is 32% off. That passed our mark. The tests of the method as it's run here weren't blind: the calculation, and our rules for which values count, were refined after results on those cases had been seen, though nothing was fitted to them."}, "values": {"host_band_gap_eV": 1.35, "stable_charges": [0, -1, -2], "transition_levels": [{"charges": "0/-1", "above_valence_band_eV": 0.54, "below_conduction_band_eV": 0.81}, {"charges": "-1/-2", "above_valence_band_eV": 0.86, "below_conduction_band_eV": 0.49}], "capture_of_a_carrier": {"check_of_the_relaxation_energy": {"method": "r²SCAN+rVV10 in VASP, on its own structures, corrected for each cell's size", "in_the_first_supercell_at_one_k_point_eV": 0.13, "in_114_atoms_with_four_k_points_eV": 0.12}, "charge_before": 0, "captures": "electron", "zero_phonon_line_eV": 0.81, "relaxation_energy_eV": 0.15, "mean_phonon_energy_meV": 25, "huang_rhys_factor": 6.1, "classical_barrier_to_nonradiative_capture_eV": 0.72, "emission_peak_if_radiative_eV": 0.66, "emission_width_at_300_K_eV": 0.22}}}, "DD-RSH-CAM": {"method": {"name": "DD-RSH-CAM supercell at one k-point, with the atoms relaxed from where r²SCAN+rVV10 left them after a search in PBEsol, and corrected for its size, with r²SCAN+rVV10's changes of energy in a larger supercell of 114 atoms at four k-points", "program": "Our DFT code, after the semilocal runs in VASP 6.6.1, with our own scripts for the search, the relaxations and the size correction", "known_error": "As it's run here, against 16 measured levels of s and p elements on a site (13 in Si or Ge), this method was 0.10 eV off on average, or 10% of the gap (42% at worst), and mostly too high, where guessing mid-gap is 31% off. That passed our mark. It gave no value for 2 more. The tests of the method as it's run here weren't blind: the calculation, and our rules for which values count, were refined after results on those cases had been seen, though nothing was fitted to them."}, "values": {"host_band_gap_eV": 1.38, "stable_charges": [0, -1, -2], "transition_levels": [{"charges": "0/-1", "above_valence_band_eV": 0.56, "below_conduction_band_eV": 0.81}, {"charges": "-1/-2", "above_valence_band_eV": 0.88, "below_conduction_band_eV": 0.5}], "capture_of_a_carrier": {"check_of_the_relaxation_energy": {"method": "r²SCAN+rVV10 in VASP, on its own structures, corrected for each cell's size", "in_the_first_supercell_at_one_k_point_eV": 0.13, "in_114_atoms_with_four_k_points_eV": 0.12}, "charge_before": 0, "captures": "electron", "zero_phonon_line_eV": 0.81, "relaxation_energy_eV": 0.15, "mean_phonon_energy_meV": 25, "huang_rhys_factor": 6.0, "classical_barrier_to_nonradiative_capture_eV": 0.74, "emission_peak_if_radiative_eV": 0.66, "emission_width_at_300_K_eV": 0.21}}}}, "agreement": "The functionals r²SCAN+rVV10, HSE06 and DD-RSH-CAM agree that this defect can turn negative (an acceptor level), but not on whether it can also turn positive (a donor level): in r²SCAN+rVV10 it is stable at a charge of +1, 0, −1 and −2; in HSE06 and DD-RSH-CAM at 0, −1 and −2. A level counts here however deep it is, and needn't dope the crystal. Of the levels that can be compared, (0/−1) differs most: r²SCAN+rVV10, HSE06 and DD-RSH-CAM put it 44%, 40% and 41% of the way up their gaps, and differ by 4% of the gap. These results aren't independent: the hybrids start from r²SCAN+rVV10's structures and spins, or from each other's, and try no other charge, and r²SCAN+rVV10 takes HSE06's band edges.", "formation_energy_from_the_elements_in_mid_gap": {"about": "The guest comes from its element at 0 K, and any atom that it replaces returns to its own, so no compound limits their chemical potentials. The Fermi level is in the middle of HSE06's gap, and each method has its own lowest charge there. The elements have r²SCAN's structures and magnetic orders in each method, but for weak moments and moves worth under 0.05 eV, and any change that r²SCAN found in a larger supercell is added in each. Unless it's noted otherwise, the r²SCAN and rev-vdW-DF2 values are VASP's, shifted by our DFT code's difference from it on single points in r²SCAN. The HSE06 value comes from the same code and supercells as its levels, with no dispersion forces. The rev-vdW-DF2 value comes from single points in VASP on r²SCAN's structures and spins, at each charge within 0.5 eV of the lowest in r²SCAN. HSE06's and rev-vdW-DF2's formation energies haven't been checked against measurements.", "r²SCAN+rVV10": {"program": "VASP, shifted towards our DFT code", "charge": -1, "energy_eV": 3.08}, "HSE06": {"program": "our DFT code", "charge": -1, "energy_eV": 3.06, "by_charge_with_fermi_level_at_valence_band_top_eV": {"0": 3.2, "−1": 3.74, "−2": 4.6}}, "rev-vdW-DF2": {"program": "VASP, shifted towards our DFT code", "charge": -1, "energy_eV": 2.83}, "agreement": {"on_the_sign": "they agree", "spread_eV": 0.25, "spread_as_percent_of_the_mean_size": 8}}, "explaining_quantities": {"about": "These are for the first supercell, and the charges that came out stable, except those whose energy is only an estimate. Each functional relaxes from the last one's structure, and stops once it's predicted to gain under 8 meV more (16 in r²SCAN, after its first step), so distances may be a few hundredths of an Å off its own minimum, or still the last one's. One k-point can split bonds that should be equal, by as much as 6% for a soft centre in a narrow gap, and so a splitting of that size doesn't show a real distortion. A guest's move off its site may be false too. Orbitals are Kohn–Sham ones at the supercell's one k-point, which misses the band edges, and count from that functional's own valence-band top with no correction for the cell's charge, so they aren't transition levels. The nearest atoms needn't all be bonded.", "host_band_edges_on_r²SCAN+rVV10's_structure_with_the_mean_potentials_aligned": {"r²SCAN+rVV10": {"valence_band_top_eV": 0.0, "conduction_band_bottom_eV": 1.02}, "HSE06": {"valence_band_top_eV": -0.29, "conduction_band_bottom_eV": 1.19}}, "host_static_permittivity_in_r²SCAN_principal_values": [5.8, 14.8, 14.8], "r²SCAN+rVV10": {"moments_and_shares": "within VASP's atomic spheres", "nearest_atoms_of_the_replaced_atom_Å": {"Mo": [2.4, 2.4, 2.4]}, "by_charge": {"+1": {"nearest_atoms_Å": {"S": [2.99, 3.0, 3.0, 3.22, 3.22, 3.24, 3.24, 3.24, 3.26], "Mo": [3.01, 3.02, 3.05]}, "guest_off_its_site_Å": 0.76, "largest_move_of_a_host_atom_Å": 0.11, "the_cell's_moment_μB": 1, "moment_on_the_guest_μB": 0.11, "highest_filled_orbital": {"eV": -0.27, "percent_on_the_guest": 6}, "lowest_empty_orbital": {"eV": 0.13, "percent_on_the_guest": 13}}, "0": {"no_atom_moved_in_this_functional": true, "nearest_atoms_Å": {"Mo": [2.93, 2.95, 2.96], "S": [3.08, 3.08, 3.08, 3.21, 3.21, 3.22, 3.22, 3.22, 3.23]}, "guest_off_its_site_Å": 0.65, "largest_move_of_a_host_atom_Å": 0.11, "the_cell's_moment_μB": 2, "moment_on_the_guest_μB": 0.18, "highest_filled_orbital": {"eV": -0.05, "percent_on_the_guest": 18}, "lowest_empty_orbital": {"eV": 0.38, "percent_on_the_guest": 13}}, "-1": {"no_atom_moved_in_this_functional": true, "nearest_atoms_Å": {"Mo": [2.84, 2.87, 2.88], "S": [3.13, 3.14, 3.15, 3.2, 3.2, 3.2, 3.21, 3.22, 3.22]}, "guest_off_its_site_Å": 0.56, "largest_move_of_a_host_atom_Å": 0.08, "the_cell's_moment_μB": 1, "moment_on_the_guest_μB": 0.1, "highest_filled_orbital": {"eV": 0.26, "percent_on_the_guest": 13}, "lowest_empty_orbital": {"eV": 0.61, "percent_on_the_guest": 14}}, "-2": {"no_atom_moved_in_this_functional": true, "nearest_atoms_Å": {"Mo": [2.8, 2.81, 2.81], "S": [3.18, 3.18, 3.18, 3.19, 3.19, 3.21, 3.21, 3.21, 3.22]}, "guest_off_its_site_Å": 0.5, "largest_move_of_a_host_atom_Å": 0.06, "the_cell's_moment_μB": 0, "highest_filled_orbital": {"eV": 0.53, "percent_on_the_guest": 14}, "lowest_empty_orbital": {"eV": 1.22, "percent_on_the_guest": 0}}}}, "HSE06": {"moments_and_shares": "Hirshfeld's and Voronoi's, in our DFT code", "nearest_atoms_of_the_replaced_atom_Å": {"Mo": [2.39, 2.39, 2.39]}, "by_charge": {"0": {"nearest_atoms_Å": {"Mo": [2.93, 2.96, 2.96], "S": [3.11, 3.12, 3.12, 3.21, 3.21, 3.22, 3.22, 3.22, 3.23]}, "guest_off_its_site_Å": 0.65, "largest_move_of_a_host_atom_Å": 0.13, "the_cell's_moment_μB": 2, "moment_on_the_guest_μB": 0.23, "highest_filled_orbital": {"eV": -0.06, "percent_on_the_guest": 20}, "lowest_empty_orbital": {"eV": 0.82, "percent_on_the_guest": 16}}, "-1": {"nearest_atoms_Å": {"Mo": [2.83, 2.85, 2.88], "S": [3.17, 3.18, 3.19, 3.2, 3.21, 3.22, 3.22, 3.23, 3.23]}, "guest_off_its_site_Å": 0.54, "largest_move_of_a_host_atom_Å": 0.11, "the_cell's_moment_μB": 1, "moment_on_the_guest_μB": 0.12, "highest_filled_orbital": {"eV": 0.25, "percent_on_the_guest": 17}, "lowest_empty_orbital": {"eV": 1.1, "percent_on_the_guest": 16}}, "-2": {"nearest_atoms_Å": {"Mo": [2.77, 2.78, 2.78], "S": [3.19, 3.19, 3.2, 3.21, 3.21, 3.22, 3.23, 3.24, 3.24]}, "guest_off_its_site_Å": 0.48, "largest_move_of_a_host_atom_Å": 0.07, "the_cell's_moment_μB": 0, "highest_filled_orbital": {"eV": 0.53, "percent_on_the_guest": 18}, "lowest_empty_orbital": {"eV": 1.57, "percent_on_the_guest": 0}}}}, "DD-RSH-CAM": {"moments_and_shares": "Hirshfeld's and Voronoi's, in our DFT code", "nearest_atoms_of_the_replaced_atom_Å": {"Mo": [2.39, 2.39, 2.39]}, "by_charge": {"0": {"nearest_atoms_Å": {"Mo": [2.94, 2.96, 2.97], "S": [3.11, 3.11, 3.11, 3.21, 3.22, 3.22, 3.22, 3.22, 3.23]}, "guest_off_its_site_Å": 0.66, "largest_move_of_a_host_atom_Å": 0.13, "the_cell's_moment_μB": 2, "moment_on_the_guest_μB": 0.22, "highest_filled_orbital": {"eV": -0.04, "percent_on_the_guest": 20}, "lowest_empty_orbital": {"eV": 0.83, "percent_on_the_guest": 16}}, "-1": {"nearest_atoms_Å": {"Mo": [2.84, 2.87, 2.89], "S": [3.18, 3.18, 3.18, 3.19, 3.21, 3.21, 3.22, 3.23, 3.23]}, "guest_off_its_site_Å": 0.55, "largest_move_of_a_host_atom_Å": 0.11, "the_cell's_moment_μB": 1, "moment_on_the_guest_μB": 0.12, "highest_filled_orbital": {"eV": 0.28, "percent_on_the_guest": 16}, "lowest_empty_orbital": {"eV": 1.1, "percent_on_the_guest": 17}}, "-2": {"no_atom_moved_in_this_functional": true, "nearest_atoms_Å": {"Mo": [2.78, 2.79, 2.8], "S": [3.19, 3.19, 3.21, 3.21, 3.21, 3.21, 3.21, 3.22, 3.22]}, "guest_off_its_site_Å": 0.5, "largest_move_of_a_host_atom_Å": 0.06, "the_cell's_moment_μB": 0, "highest_filled_orbital": {"eV": 0.53, "percent_on_the_guest": 17}, "lowest_empty_orbital": {"eV": 1.59, "percent_on_the_guest": 0}}}}}, "structure": {"host": {"relaxed_in": "r²SCAN+rVV10", "relaxed_by": "our DFT code", "cell": {"a": 3.173, "c": 12.436}, "sites": [["Mo", "2c", "1/3", "2/3", 0.25], ["S", "4f", "1/3", "2/3", 0.6249]], "starting_structure": "a measured one from the Crystallography Open Database"}, "defect_in_r²SCAN+rVV10": {"supercell_vectors_Å": [[9.52, 0.0, 0.0], [4.76, 8.244, 0.0], [0.0, 0.0, 12.436]], "the_16_nearest_atoms_from_the_guest_by_charge_Å": {"+1": [["S", 1.58, -0.91, -2.37], ["S", -1.6, -0.91, -2.37], ["S", -0.01, 1.84, -2.38], ["Mo", -1.6, -0.88, 2.39], ["Mo", 1.6, -0.9, 2.41], ["Mo", -0.01, 1.84, 2.43], ["S", 1.55, -2.7, 0.81], ["S", 1.55, 2.7, 0.81], ["S", 3.14, 0.01, 0.8], ["S", -1.58, -2.71, 0.8], ["S", -1.58, 2.71, 0.81], ["S", -3.16, 0.02, 0.79], ["S", -0.01, 0.0, 3.92], ["Mo", -0.01, 0.0, -3.93], ["Mo", -0.01, -3.63, 2.35], ["Mo", 3.15, 1.83, 2.36]], "0": [["Mo", -1.57, -0.91, 2.3], ["Mo", 1.59, -0.93, 2.31], ["Mo", -0.01, 1.85, 2.31], ["S", -1.59, -0.92, -2.47], ["S", 1.58, -0.92, -2.48], ["S", 0.0, 1.83, -2.48], ["S", 1.56, 2.71, 0.71], ["S", 3.13, -0.01, 0.71], ["S", -3.14, 0.0, 0.71], ["S", -1.57, -2.73, 0.71], ["S", -1.59, 2.71, 0.72], ["S", 1.56, -2.73, 0.71], ["S", 0.0, 0.0, 3.82], ["Mo", -0.01, -0.01, -4.03], ["Mo", 3.16, 1.82, 2.26], ["Mo", 0.0, -3.65, 2.26]], "-1": [["Mo", -1.6, -0.9, 2.17], ["Mo", 1.64, -0.88, 2.18], ["Mo", 0.04, 1.86, 2.19], ["S", -1.57, -0.9, -2.55], ["S", 1.59, -0.9, -2.55], ["S", 0.01, 1.84, -2.56], ["S", 1.58, -2.71, 0.61], ["S", -1.58, -2.72, 0.59], ["S", -1.56, 2.73, 0.61], ["S", -3.16, 0.01, 0.58], ["S", 1.59, 2.73, 0.59], ["S", 3.17, 0.02, 0.59], ["S", 0.01, 0.01, 3.67], ["Mo", 0.01, 0.01, -4.12], ["Mo", 0.0, -3.64, 2.14], ["Mo", -3.16, 1.83, 2.14]], "-2": [["Mo", -1.61, -0.93, 2.09], ["Mo", 1.62, -0.94, 2.09], ["Mo", 0.0, 1.87, 2.1], ["S", 1.57, -0.92, -2.6], ["S", 0.0, 1.82, -2.61], ["S", -1.58, -0.92, -2.6], ["S", 3.15, -0.01, 0.51], ["S", 1.57, 2.73, 0.52], ["S", -3.17, 0.0, 0.51], ["S", -1.59, -2.75, 0.51], ["S", -1.59, 2.74, 0.53], ["S", 1.58, -2.76, 0.53], ["S", -0.01, -0.01, 3.57], ["Mo", -0.01, -0.01, -4.17], ["Mo", 3.17, 1.83, 2.06], ["Mo", -3.19, 1.83, 2.07]]}}}, "notes": {"on all the methods": ["Charges from +2 to −2 were calculated, in a supercell of 54 atoms whose images lie 9.5 Å apart. There, at one mean-value k-point, away from Γ, VASP relaxed 56 defect structures with PBEsol, and then, with r²SCAN+rVV10, the best at each charge that the defect held. A relaxation stops, often at its first step in the second functional, once it is predicted to gain under 4 meV more in the first or 8 meV in the second (16 after its first step), and that gain is counted. One that runs out of steps may have up to 50 meV left. The size correction (after Kumagai and Oba) uses a static permittivity of 5.8 to 14.8 by axis. That correction takes the crystal as uniform, and served for the search's comparisons of sites, structures and spins in PBEsol and r²SCAN+rVV10, and for relaxation energies. For the formation energies and levels it was then replaced, in each functional and supercell, by a like correction for a Gaussian charge in a stack of dielectric slabs, one for each layer, with 0.7 Å of vacuum between them and the same overall permittivities. That includes a dipole across the nearest gap between layers, whose size was matched to the far atoms' potentials. None of the tests against measurements used the slabs. Of the structures in PBEsol, 36 began from random distortions, at charges of +2, +1, 0, −1 and −2. Where PBEsol left other forms near the best there, the lowest few were relaxed in r²SCAN+rVV10 too. That stage found no clearly lower state that is counted.", "Each layer's mean position in its plane was held, since in a supercell one defect can make whole layers slide, as it couldn't in a large crystal.", "Only the nearest neighbours are listed, so longer bonds may be left out.", "Every value leaves out spin–orbit coupling, which in r²SCAN+rVV10 hardly changes the host's gap.", "The host was relaxed with its symmetry kept. On a coarser k-mesh that both codes took, VASP's gap with the supercell's PAW files differs from our DFT code's in HSE06 by +0.013 eV (+0.9%), and in DD-RSH-CAM by +0.011 eV (+0.7%).", "DD-RSH-CAM's share of exact exchange comes from the electronic permittivity in r²SCAN, and wasn't made self-consistent. Fitted to the screening in the random-phase approximation on r²SCAN's bands, its inverse range is 1.39 Å⁻¹.", "The search can still miss a lower structure. In 91 settled defects of a random sample, twelve further random starting structures at each charge that they held lowered the least energy at some Fermi level by over 0.1 eV in 11, in r²SCAN's first supercell. The median of those falls was 0.4 eV (17% of the gap), and the largest 1.9 eV. Counting unstable charges too, 27 of 424 states fell by over 0.1 eV. This record's values include no such further random structures.", "To scale any error here, 0.1 eV is 6.8% of this crystal's gap in HSE06. The tests and other runs of ours that the methods' notes cite mostly used earlier builds of the programs."], "on r²SCAN+rVV10": ["Aligned by the mean electrostatic potential, HSE06's valence-band top lies 0.29 eV below r²SCAN+rVV10's, and its conduction-band bottom 0.17 eV above r²SCAN+rVV10's, whose gap is 1.02 eV with the supercell's settings. Unless it is said below, a deep level stays put while those edges move, so its depth changes by that edge's shift.", "With r²SCAN+rVV10, VASP also relaxed the states that are stable or nearly so in a larger supercell, of 114 atoms whose images lie 13.8 Å apart, and corrected them likewise. That changed their energies by −0.06 eV at +2, −0.01 eV at +1, −0.01 eV at 0, +0.03 eV at −1, −0.05 eV at −1 with the hole trapped and +0.02 eV at −2. In that cell they and the perfect crystal were last relaxed with four k-points in place of one, which by itself changed their energies by up to 0.01 eV, except that a state with a trapped or a widely spread carrier kept one, and takes that change from a state without it. The results include those changes, while the structures and the relaxation that follows a capture are the first cell's. Any other charge takes the change of the nearest one that was repeated without a trapped carrier. Counting from the valence-band top, the first cell alone gave (+1/0) at 0.12 eV; (0/−1) at 0.61 eV; (−1/−2) at 1.01 eV.", "At a charge of −2, it has 3 Mo at 2.80 Å and 9 S at 3.18 to 3.22 Å, where S had 3 Mo at 2.40 Å and 6 S at 3.17 Å, and lies 0.5 Å off the site. At a charge of −1, with one unpaired electron and 63% of the atoms' spin on two Mo, it has 3 Mo at 2.84 to 2.88 Å and 9 S at 3.13 to 3.22 Å, where S had 3 Mo at 2.40 Å and 6 S at 3.17 Å, and lies 0.6 Å off the site. At a charge of 0, with two unpaired electrons and 73% of the atoms' spin on three Mo, it has 3 Mo at 2.93 to 2.96 Å and 9 S at 3.08 to 3.23 Å, where S had 3 Mo at 2.40 Å and 6 S at 3.17 Å, and lies 0.6 Å off the site. At a charge of +1, with one unpaired electron and 74% of the atoms' spin on three Mo, it has 9 S at 2.99 to 3.26 Å and 3 Mo at 3.01 to 3.05 Å, where S had 3 Mo at 2.40 Å and 6 S at 3.17 Å, and lies 0.8 Å off the site.", "At a charge of 0 the defect can capture an electron from the conduction-band bottom, which frees 0.83 eV. The atoms then move, by 1.7 amu^½ Å in mass-weighted distance, and give 0.13 eV to phonons, so the emission peaks at 0.69 eV. By the forces that set off that motion, the phonons' mean energy is 24 meV, and so the Huang–Rhys factor is 5.5. That makes the band 0.13 eV wide at half its height in the cold, and 0.20 eV at 300 K. The two states' parabolas cross 0.90 eV up, which is the classical barrier to capture without light. Any error in HSE06's gap passes into these energies. Stiff modes rule the phonons' mean energy, so the Huang–Rhys factor is a lower bound. In our tests of an earlier version of this method in GaN, emission peaks were 0.15 to 0.9 eV too low, or 4 to 26% of its gap.", "The supercell's shape and volume were held, and the strain around this Sn reaches its images, so the formation energies may be too high or too low.", "At a charge of +2, where it isn't stable, the last carriers may be the band's own, which only so small a cell holds near the defect. The level (+1/0) lies inside r²SCAN's own valence band, and would leave the gap if it moved with that edge to HSE06's.", "The chemical potentials rest on energies at 0 K in r²SCAN+rVV10, by our DFT code, of the elements, the host and any competing phases, each relaxed within its symmetry and searched for lower magnetic states in small cells. Those phases were picked from lists of known and predicted crystals by earlier calculations and learned potentials' estimates, so one may have been missed. Unmeasured cells that seem to be only the host with a little of the guest weren't counted."], "on HSE06": ["Our DFT code then relaxed the perfect cell and six of the defect's structures in HSE06, on the same lattice but without dispersion forces. The perfect cell's atoms moved by up to 0.02 Å, which gained 0.14 eV, and the defect's structures were given the same moves beforehand. The valence-band top and the gap of 1.35 eV are HSE06's by our DFT code for the crystal's own cell, whose atoms were relaxed likewise, but on a k-mesh and with its symmetry kept. That narrowed the gap by 0.13 eV.", "At each structure's end our DFT code searched for a lower electronic state, with the net spin free. The atoms were held in that search, so it can miss a state that is lower only once they have moved. For the states that count it found none more than 0.03 eV lower.", "With r²SCAN+rVV10, VASP also relaxed the states that are stable or nearly so in a larger supercell, of 114 atoms whose images lie 13.8 Å apart, and corrected them likewise. That changed their energies by −0.06 eV at +2, −0.01 eV at +1, −0.01 eV at 0, +0.03 eV at −1 and +0.02 eV at −2. In that cell they and the perfect crystal were last relaxed with four k-points in place of one, which by itself changed their energies by up to 0.01 eV, except that a state with a trapped or a widely spread carrier kept one, and takes that change from a state without it. HSE06 wasn't run in that cell, and its energies at those charges are given the same changes. Any other charge takes the change of the nearest one that was repeated without a trapped carrier. Where its own hole is spread and not trapped, that state takes the change of the one without it.", "As the Fermi level rises through the gap, the defect's charge goes from 0 to −1, then −2. (0/−1) lies 0.54 eV above the valence-band top and 0.81 eV below the conduction-band bottom. (−1/−2) lies 0.86 eV above the valence-band top and 0.49 eV below the conduction-band bottom. No positive state was found to be stable in the gap (though the crossing (+1/0) lies only 0.04 eV inside the valence band).", "Counting from the valence-band top, the study from r²SCAN+rVV10's energies, in HSE06's gap of 1.48 eV on r²SCAN's structure, has (+1/0) at 0.12 eV; (0/−1) at 0.65 eV; (−1/−2) at 0.99 eV.", "At a charge of −2, it has 3 Mo at 2.78 Å and 9 S at 3.19 to 3.24 Å, where S had 3 Mo at 2.39 Å and 6 S at 3.17 Å, and lies 0.5 Å off the site. At a charge of −1, with one unpaired electron and 62% of the atoms' spin on two Mo, it has 3 Mo at 2.83 to 2.88 Å and 9 S at 3.17 to 3.23 Å, where S had 3 Mo at 2.39 Å and 6 S at 3.17 Å, and lies 0.5 Å off the site. At a charge of 0, with two unpaired electrons and 80% of the atoms' spin on three Mo and one Sn, it has 3 Mo at 2.93 to 2.96 Å and 9 S at 3.11 to 3.23 Å, where S had 3 Mo at 2.39 Å and 6 S at 3.17 Å, and lies 0.7 Å off the site.", "The defect's own relaxation in HSE06 gained 0.05 eV at +2, 0.00 eV at +1, 0.01 eV at 0, 0.01 eV at −1 and 0.01 eV at −2.", "At a charge of 0 the defect can capture an electron from the conduction-band bottom, which frees 0.81 eV. The atoms then move, by 1.7 amu^½ Å in mass-weighted distance, and give 0.15 eV to phonons, so the emission peaks at 0.66 eV. By the forces that set off that motion, the phonons' mean energy is 25 meV, and so the Huang–Rhys factor is 6.1. That makes the band 0.14 eV wide at half its height in the cold, and 0.22 eV at 300 K. The two states' parabolas cross 0.72 eV up, which is the classical barrier to capture without light. Any error in HSE06's gap passes into these energies. Stiff modes rule the phonons' mean energy, so the Huang–Rhys factor is a lower bound. This hybrid's light, as it's calculated here, wasn't checked against measurement."], "on DD-RSH-CAM": ["Our DFT code then relaxed the perfect cell and six of the defect's structures in DD-RSH-CAM, on the same lattice but without dispersion forces. The perfect cell's atoms moved by up to 0.02 Å, which gained 0.14 eV, and the defect's structures were given the same moves beforehand. The valence-band top and the gap of 1.38 eV are DD-RSH-CAM's by our DFT code for the crystal's own cell, whose atoms were relaxed likewise, but on a k-mesh and with its symmetry kept. That narrowed the gap by 0.11 eV. DD-RSH-CAM's share of exact exchange falls from 100% at short range to 8% at long range, which is the inverse of the crystal's electronic permittivity, and is half way between at 0.3 Å. Where a band edge is made of d levels whose shell isn't full, DD-RSH-CAM's gap can be far too wide: by 1 to 3 eV in the monoxides from MnO to NiO (Liu et al., 2020, J. Phys.: Condens. Matter 32, 015502). In our tests it is 0.7 eV too wide in TiO₂, whose shell is empty, and in LiCoO₂, whose cobalt has no moment, it is 6.5 eV where HSE06 gives 4.2.", "At each structure's end our DFT code searched for a lower electronic state, with the net spin free. The atoms were held in that search, so it can miss a state that is lower only once they have moved. For the states that count it found none more than 0.03 eV lower.", "With r²SCAN+rVV10, VASP also relaxed the states that are stable or nearly so in a larger supercell, of 114 atoms whose images lie 13.8 Å apart, and corrected them likewise. That changed their energies by −0.06 eV at +2, −0.01 eV at +1, −0.01 eV at 0, +0.03 eV at −1 and +0.02 eV at −2. In that cell they and the perfect crystal were last relaxed with four k-points in place of one, which by itself changed their energies by up to 0.01 eV, except that a state with a trapped or a widely spread carrier kept one, and takes that change from a state without it. DD-RSH-CAM wasn't run in that cell, and its energies at those charges are given the same changes. Any other charge takes the change of the nearest one that was repeated without a trapped carrier. Where its own hole is spread and not trapped, that state takes the change of the one without it.", "As the Fermi level rises through the gap, the defect's charge goes from 0 to −1, then −2. (0/−1) lies 0.56 eV above the valence-band top and 0.81 eV below the conduction-band bottom. (−1/−2) lies 0.88 eV above the valence-band top and 0.50 eV below the conduction-band bottom. No positive state was found to be stable in the gap (though the crossing (+1/0) lies only 0.01 eV inside the valence band).", "Counting from the valence-band top, the study from r²SCAN+rVV10's energies, in HSE06's gap of 1.5 eV, has (+1/0) at 0.12 eV; (0/−1) at 0.65 eV; (−1/−2) at 0.99 eV. That puts (+1/0) 1.36 eV, (0/−1) 0.83 eV and (−1/−2) 0.49 eV below HSE06's conduction-band bottom.", "At a charge of −2, it has 3 Mo at 2.79 Å and 9 S at 3.19 to 3.22 Å, where S had 3 Mo at 2.39 Å and 6 S at 3.17 Å, and lies 0.5 Å off the site. At a charge of −1, with one unpaired electron and 63% of the atoms' spin on two Mo, it has 3 Mo at 2.84 to 2.89 Å and 9 S at 3.18 to 3.23 Å, where S had 3 Mo at 2.39 Å and 6 S at 3.17 Å, and lies 0.5 Å off the site. At a charge of 0, with two unpaired electrons and 80% of the atoms' spin on three Mo and one Sn, it has 3 Mo at 2.94 to 2.97 Å and 9 S at 3.11 to 3.23 Å, where S had 3 Mo at 2.39 Å and 6 S at 3.17 Å, and lies 0.7 Å off the site.", "The defect's own relaxation in DD-RSH-CAM gained 0.04 eV at +2, 0.01 eV at +1, 0.01 eV at 0, 0.01 eV at −1 and 0.00 eV at −2.", "At a charge of 0 the defect can capture an electron from the conduction-band bottom, which frees 0.81 eV. The atoms then move, by 1.7 amu^½ Å in mass-weighted distance, and give 0.15 eV to phonons, so the emission peaks at 0.66 eV. By the forces that set off that motion, the phonons' mean energy is 25 meV, and so the Huang–Rhys factor is 6.0. That makes the band 0.14 eV wide at half its height in the cold, and 0.21 eV at 300 K. The two states' parabolas cross 0.74 eV up, which is the classical barrier to capture without light. Any error in DD-RSH-CAM's gap passes into these energies. Stiff modes rule the phonons' mean energy, so the Huang–Rhys factor is a lower bound. This hybrid's light, as it's calculated here, wasn't checked against measurement."]}, "run_times": ["HSE06 single point, with a search for lower states, in our DFT code (54 atoms): 192 s on 8 vCPUs (AMD EPYC).", "HSE06 relaxation, with a search for lower states, in our DFT code (54 atoms): 106 s on 8 vCPUs (AMD EPYC).", "HSE06 band edges of the host in our DFT code (6 atoms): 6 s on 16 vCPUs (AMD EPYC).", "HSE06 relaxation of the host's own cell in our DFT code (6 atoms): 13 s on 8 vCPUs (AMD EPYC).", "HSE06 band edges of the host in our DFT code (6 atoms): 16 s on 8 vCPUs (Intel Xeon).", "HSE06 relaxation, with a search for lower states, in our DFT code, 6 runs (54 atoms): 16 to 31 s each on one H100.", "DD-RSH-CAM single point, with a search for lower states, in our DFT code (54 atoms): 242 s on 8 vCPUs (AMD EPYC).", "DD-RSH-CAM relaxation, with a search for lower states, in our DFT code (54 atoms): 112 s on 8 vCPUs (AMD EPYC).", "DD-RSH-CAM band edges of the host in our DFT code (6 atoms): 6 s on 16 vCPUs (AMD EPYC).", "DD-RSH-CAM relaxation of the host's own cell in our DFT code (6 atoms): 11 s on 8 vCPUs (AMD EPYC).", "DD-RSH-CAM band edges of the host in our DFT code (6 atoms): 17 s on 8 vCPUs (Intel Xeon).", "DD-RSH-CAM relaxation, with a search for lower states, in our DFT code, 6 runs (54 atoms): 25 to 45 s each on one H100.", "HSE06 single point, with a search for lower states, in our DFT code (54 atoms): 23 s on one H100.", "DD-RSH-CAM single point, with a search for lower states, in our DFT code (54 atoms): 31 s on one H100.", "HSE06 single point of a reference in our DFT code, 2 runs (2 to 32 atoms): 12 to 44 s each on 8 vCPUs (AMD EPYC).", "r²SCAN+rVV10 single point, with a search for lower states, in our DFT code, 5 runs (54 atoms): 63 to 233 s each on 8 vCPUs (AMD EPYC, Intel Xeon).", "r²SCAN+rVV10 single point of a reference in our DFT code, 2 runs (2 to 32 atoms): 5 to 9 s each on 8 vCPUs (Intel Xeon).", "G₀W₀ of the host in our DFT code (6 atoms): 5 s on 32 vCPUs (AMD EPYC).", "G₀W₀ of a doped supercell in our DFT code (54 atoms): 59 s on 16 vCPUs (Intel Xeon)."]}